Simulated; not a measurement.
{"formula": "Ti3Ge", "space_group": "I-4", "property": "dilute substitutional solute", "of": {"solute": "Ga"}, "method": {"name": "r²SCAN supercell, relaxed in a fixed cell and corrected for its strain", "program": "dft", "known_error": "In pure non-magnetic metals, plain r²SCAN missed 22 measured heats of solution by 0.13 eV on average and up to 0.5, 32 changes of volume by 0.6 Å³ and up to 3.8, with transition metals' the worst, and 18 bindings with a vacancy by 0.07 eV and up to 0.2, and all three heats at saturation were 0.3 to 0.7 eV too high; no compound was checked; no magnet was checked in this functional."}, "notes": ["One atom of Ga took the place of one of Ge or Ti in an antiferromagnetic supercell of 48 atoms that repeats every 10.2 Å, and the atoms were relaxed in the fixed cell. Each of four unlike sites was calculated.", "An element's sites are numbered in the order in which the structure lists them.", "The remaining notes are on the crystal's structure and ground state.", "A real form can lie above another if it is made at high pressure or temperature. DFT can also misrank two forms, as r²SCAN puts rutile above anatase, and hcp Co above bcc."], "caution": "The crystal's structure or ground state is in some doubt; see the notes after the results.", "values": {"replaces": "Ge", "heat_of_solution_from_its_element_eV": -1.11, "chemical_potential_of_the_replaced_atom_for_that_heat_from_its_element_eV": -2.01, "heat_of_solution_at_saturation_eV": 0.28, "change_of_volume_Å3_per_solute_atom": 1.4}, "structure": {"cell": {"a": 10.205, "c": 5.143}, "sites": [["Ti", "8g", 0.0281, 0.1449, 0.2312], ["Ti", "8g", 0.0833, 0.6073, 0.0357], ["Ti", "8g", 0.1843, 0.7172, 0.4933], ["Ge", "8g", 0.037, 0.2081, 0.7262]], "relaxed_in": "r²SCAN", "starting_structure": "a calculated one from the Materials Project"}, "ground_state": {"method": "r²SCAN", "program": "dft", "energy_above_hull_meV_per_atom": 16, "magnetic_order": "antiferromagnetic", "kind_of_order_is_decided_in_this_method": false}, "notes_on_the_results": {"notes": ["Its heat of solution on Ge is −1.11 eV, counted from α-Ga (space group Cmce), so dissolving it gives off heat. That is for the growth of the host that favours the solute most, with a chemical potential, counted from the element at 0 K, of −2.01 eV for Ge, in equilibrium with elemental Ti and solid Ti₂Ge from Alexandria. The heat would be −0.03 eV on Ti3, 0.03 eV on Ti2 and 0.92 eV on Ti1, in the growth that favours each. At saturation the heat on Ge is 0.28 eV, with chemical potentials, counted from the elements at 0 K, of −1.38 eV for Ga and −2.01 eV for Ge, in equilibrium with elemental Ti, solid Ti₂Ge from Alexandria and solid Ti₃Ga from the Materials Project. That heat depends on how stable solid Ti₂Ge really is, for which only a predicted structure was used. The higher the heat at saturation, the less dissolves.", "With the Ga on Ge, relaxing moves the nearest atoms: 9 Ti by 0.01 Å outwards on average. The Ga ends 0.02 Å off the site, and as nearest neighbours has 9 Ti at 2.59 to 2.78 Å. By the cell's stress and the host's bulk modulus, each atom of Ga would swell the crystal by 1.4 Å³, or 8% of a mean atom's volume. The Ga has next to no moment.", "On Ti2 the Ga would change the volume by −0.2 Å³, and has 2 Ge at 2.69 to 3.09 Å and 8 Ti at 2.74 to 3.15 Å.", "With the Ga on Ti3, a check fails. It changes the moments of atoms over 5.1 Å away by up to 0.3 μB, so the supercell has left the crystal's magnetic state. With the Ga on Ti1, a check fails. It changes the moments of atoms over 5.1 Å away by up to 0.6 μB, so the supercell has left the crystal's magnetic state. That bears only on a much dearer site's figure.", "No site between the atoms was calculated. Each cell was relaxed again after the Ga had been pushed 0.3 Å off its place, so that no symmetry could hold it. That gained no more than 0.02 eV. A lower form may still have been missed. Zero-point motion and the entropy of vibrations are left out.", "The remaining notes are on the crystal's structure and ground state.", "Another structure of this formula, one built by analogy in space group P4_2/n, lies 10 meV per atom below the crystal.", "The magnetic order is undecided, since the lowest states are too close to rank with confidence. DFT often gives a metal weak moments that the real one lacks, so this one's may not be real."]}, "run_times": {"this_property": ["Choice of a supercell: 2 s on 16 vCPUs (AMD EPYC).", "r²SCAN single point (16 atoms, 600 k-points, spin-polarised): 5.0 min on 16 vCPUs (AMD EPYC).", "r²SCAN single point, 2 runs (16 atoms, 600 k-points, spin-polarised): 5.4 to 5.7 min each on 16 vCPUs (AMD EPYC).", "r²SCAN single point, 4 runs (48 atoms, 200 k-points, spin-polarised): 13 to 18 min each on 32 vCPUs (AMD EPYC), summing to 62 min.", "r²SCAN relaxation in a fixed cell, 12 runs (48 atoms, 3×3×3 k-mesh, spin-polarised): from 3.8 min (5 steps) to 12 min (7 steps) on 16 vCPUs (AMD EPYC), summing to 78 min.", "Together these used 58 vCPU-hours.", "Its runs, timed or not, include those on the perfect crystal, but not any shared ones behind its elements' energies and its competing phases."]}}